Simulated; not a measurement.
{"formula": "Pt2ScO6", "space_group": "P-31m", "property": "magnetic moments under pressure", "method": {"name": "r²SCAN, from cells of slightly less and more volume with the shape and atoms relaxed, at 0 K", "program": "dft", "known_error": "In our tests of r²SCAN on three strongly magnetic metals, the net moment's fall with pressure was within 12% of the measured one in two of them, but three times too small in YFe₂, and in 29 crystals whose d ln m/d ln V was 1 or more, another meta-GGA found no magnetic order in half, and typically differed by a factor of two in the rest."}, "notes": ["The values leave out spin–orbit coupling.", "The remaining notes are on the crystal's structure and ground state.", "Without a U, r²SCAN can turn an insulating oxide or halide with moments into a metal.", "r²SCAN can give a metal moments that are too large, or that the real one lacks, and can choose the wrong order."], "caution": "The crystal's structure or ground state is in some doubt; see the notes after the results.", "structure": {"cell": {"a": 5.151, "c": 4.454}, "sites": [["Pt", "2c", "1/3", "2/3", 0], ["Sc", "1b", 0, 0, 0.5], ["O", "6k", 0.3456, 0, 0.2375]], "relaxed_in": "r²SCAN", "starting_structure": "a calculated one from the Alexandria database"}, "values": {"log_moment_slope_with_log_volume": 0.15, "hydrostatic_bulk_modulus_GPa": 175}, "ground_state": {"method": "r²SCAN", "program": "dft", "energy_above_hull_meV_per_atom": 93, "magnetic_order": "ferromagnetic"}, "notes_on_the_results": {"notes": ["With 2% less and more volume (steps of 0.02 in ln V), and the shape and atoms relaxed, in the same magnetic order, the pressure changes by +3.63 and −3.35 GPa, which is a bulk modulus of 175 GPa. Each 1% of volume changes a by 0.15% and c by 0.71%.", "The integral of the spin density's size, which is 0.12 μB per atom, changes by −0.30% when squeezed and by +0.31% when stretched, so d ln m/d ln V is 0.15. The net moment doesn't change.", "The remaining notes are on the crystal's structure and ground state.", "The Pt ions lie on a symmetry axis and, by a rough count from the net moment, may have their d level partly filled. Uniform strains that split it led to no clearly lower state, but no run started from a Jahn–Teller distortion that alternates from ion to ion. So r²SCAN could have missed a gap that needs such a distortion, or an order of the orbitals or charges.", "Spin–orbit coupling takes the ground state's density of states at the Fermi level from 0.48 to 0.63 per eV per atom. So large a change may come from a sharp peak, and is then unreliable."]}, "run_times": {"this_property": ["r²SCAN relaxation in a fixed cell, 5 runs (9 atoms, 1,100 k-points, spin-polarised): from 10 s to 15 s (both of those: 1 step) on 16 vCPUs, summing to 65 s."]}}